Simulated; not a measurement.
{"fragment": "Al(N(CH3)2)2I", "formula": "AlC4H12N2I", "face": "θ-CuAl₂(101)", "about": "Part of a network of reactions for the thermal atomic layer deposition of CuAl2 on itself. The slab was cut from the crystal at rev-vdW-DF2's lattice (a = 6.044, c = 4.870 Å), and is 6.3 Å thick, with its lowest 42% of atoms held and Al and Cu outermost. In rev-vdW-DF2 its surface energy is 20% above that of the lowest face that was tried, (001), at chemical potentials midway between those of the film's equilibria with its two neighbouring solids. In rev-vdW-DF2's tests of this slab with Cl, CO and an adatom, a finer k-mesh than the energies' moved an energy of adsorption by up to 0.03 eV (2.5%), a wider cell (where the site was the same) by 0.01 eV (1.1%), and more held layers by 0.11 eV (10.4%), where the percentages are of those energies' mean size. By rev-vdW-DF2's static energies this ending would take up more Al even at the film's Al-poor limit, so a lone fragment here binds to a face that would probably be partly covered. The film is taken to be this form of the crystal, though it may grow in another, or be amorphous.", "method": "Plane-wave PAW DFT. rev-vdW-DF2 made the structures and vibrations, from starts that learned potentials proposed, and r²SCAN+rVV10, optB88-vdW and RPBE are single points on those structures. optB88-vdW is close kin to rev-vdW-DF2, so their agreement shows little, and RPBE has no dispersion, so it binds large fragments too weakly. A star marks what is adsorbed. Each fragment is alone in its cell on a clean face, where a film that grows is crowded and rough. Energies are electronic, with no zero-point energy unless they say so. The slab is Al48Cu24, with its lowest 30 atoms held, in a cell of 1.41 nm² by 22.5 Å, with a dipole correction. Its k-mesh is 2×2 shifted for structures and 3×3 shifted for energies, which are extrapolated from a Gaussian smearing of 0.2 eV. Each energy had a search for lower electronic states. rev-vdW-DF2's also tested for a magnet, and the other methods have spin only where it found one. Free molecules and solids were relaxed in rev-vdW-DF2 too, in cells and meshes of their own, and each method has one cutoff for them and the slab. Atoms count as bonded within 1.22 times the sum of their covalent radii plus 0.1 Å, and hollows of different stacking aren't told apart. Wavenumbers are with the slab held still, so by the reduced mass the stretch of a bond to one of its atoms is too low, by up to about half where that atom is much the lighter.", "search": "The learned potential PET-MAD relaxed 112 starts, which were made by docking it at random sites. It then tried 96 changes to the lowest. Another learned potential relaxed 144 more starts. DFT relaxed 5 of the proposed structures.", "known_errors": ["Against 9 binding energies of H, O and small molecules on Ru, Rh and Ir, derived from measurements, the mean absolute error was 0.33 eV (29% of the mean size) in rev-vdW-DF2, 0.49 (43%) in r²SCAN+rVV10, 0.33 (29%) in optB88-vdW and 0.29 (25%) in RPBE. In rev-vdW-DF2, all of them were too strong. RPBE's error is mostly that of NH₃ and two alkanes, which it binds too weakly or not at all. In rev-vdW-DF2, 7 differences between them of over 0.2 eV (0.61 on average) were 25% off, and 100% had the right sign. So rev-vdW-DF2 missed our pass mark (0.2 eV and 25%, with differences under 50% off and 85% right in sign). Trends between faces are barely tested. No measured case had a halogen, a precursor or a large ligand, or was on Mo or a compound.", "In all 26 whole reactions that were checked against tabulated enthalpies (of metal halides, carbonyls and RuO₄), all four methods put the way from the gaseous precursor to the film too far uphill, by a mean 1.6 to 1.9 eV a molecule (47% to 57% of the mean size). Their spread doesn't show this error, and how it's shared among the steps is unknown.", "A random 75 early fragments were searched again, about three times as hard and from another seed. In rev-vdW-DF2 that found a state over 0.1 eV lower (3% of a mean formation energy) in 6 of them, by at most 0.8 eV. The larger ones among them had had about 50 to 65 starts on PET-MAD, where later ones have 112."], "first_starts_that_became_something_else_on_PET-MAD": {"Al(N(CH3)2)2* + I*": 18}, "adsorption_energy_eV": {"reaction": "Al(N(CH3)2)2I(g) → Al(N(CH3)2)2I*", "rev-vdW-DF2": -2.51, "r²SCAN+rVV10": -2.84, "optB88-vdW": -2.6, "RPBE": -0.89, "range": "1.95 eV, 88% of their mean size (0.33 eV without RPBE)", "signs": "agree"}, "formation_energy_eV": {"reaction": "Al(solid) + 4 CH4(g) + 2 NH3(g) + HI(g) → Al(N(CH3)2)2I* + 5.5 H2(g)", "rev-vdW-DF2": -0.22, "r²SCAN+rVV10": -0.09, "optB88-vdW": -0.6, "RPBE": 2.4, "range": "3.00 eV, 363% of their mean size (0.51 eV without RPBE)", "signs": "differ, but only by RPBE's"}, "desorption": {"about": "Whole, by detailed balance with an ideal gas, assuming that every collision sticks with no barrier, on 15 sites a nm². It may react sooner. The adsorbate's atoms vibrate harmonically on a rigid slab, with imaginary modes and those under 50 cm⁻¹ raised to that, which understates the entropy of what is loosely bound.", "°C": [200, 300, 400], "rev-vdW-DF2_zero_point_change_on_adsorbing_eV": 0.06, "free_energy_of_adsorption_at_10_Pa_eV": {"rev-vdW-DF2": [-0.89, -0.57, -0.25], "r²SCAN+rVV10": [-1.21, -0.89, -0.57], "optB88-vdW": [-0.98, -0.65, -0.33], "RPBE": [0.73, 1.05, 1.37]}, "log10_rate_constant_per_s": {"rev-vdW-DF2": [-5.8, -1.3, 1.8], "r²SCAN+rVV10": [-9.2, -4.1, -0.6], "optB88-vdW": [-6.7, -2.0, 1.2], "RPBE": [11.5, 12.9, 13.9], "range": [20.7, 17.0, 14.5], "range_without_RPBE": [3.4, 2.8, 2.4]}}, "in_rev-vdW-DF2": {"bonded": "Al to 2 Al and 1 Cu; N to 1 Al (×2)", "bonds_to_the_slab_Å": {"Al1–Cu(s)": [2.39], "Al1–Al(s)": [2.84, 2.96], "N6–Al(s)": [2.09], "N15–Al(s)": [1.99]}, "own_bonds_Å": {"Al1–N6": 1.95, "C2–N6": 1.48, "N6–C7": 1.49, "Al1–N15": 2.0, "C11–N15": 1.48, "N15–C16": 1.49, "Al1–I20": 2.55}, "bader_charge_e": -0.4, "bader_charges_e": {"Al1": 2.12, "C2": 0.29, "N6": -1.5, "C7": 0.27, "C11": 0.29, "N15": -1.51, "C16": 0.27, "I20": -0.73}, "work_function_eV": {"clean": 4.6, "with_it": 4.24}, "d_band_centre_of_the_bonded_atoms_when_clean_eV": -3.3, "largest_move_of_a_slab_atom_Å": 0.59, "wavenumbers_cm-1": "23 35 64 74 112 135 161 174 189 196 200 210 243 256 272 286 312 345 363 380 435 464 492 535 868 876 1008 1011 1070 1076 1077 1084 1132 1139 1195 1201 1379 1386 1405 1410 1413 1419 1424 1429 1433 1444 1452 1460 2883 2903 2907 2910 2944 2962 2967 2974 2976 2997 3004 3034", "poses_and_their_eV_above_it_on_the_structures_mesh": [["Al to 2 Al and 1 Cu; N to 1 Al (×2)", 0.0], ["Al to 1 Al and 1 Cu; N to 1 Al (×2)", 0.05], ["Al to 2 Al and 1 Cu; N to 1 Al (×2)", 0.14]], "structure_Å": "Al1 0.00 0.00 1.91; C2 2.38 1.53 2.75; H3 2.17 1.26 3.80; H4 3.08 0.81 2.32; H5 2.88 2.52 2.74; N6 1.13 1.59 1.96; C7 0.38 2.78 2.45; H8 0.94 3.70 2.23; H9 -0.61 2.86 1.96; H10 0.20 2.70 3.54; C11 2.39 -1.79 2.51; H12 3.10 -1.14 1.97; H13 2.36 -1.51 3.57; H14 2.78 -2.82 2.42; N15 1.04 -1.71 1.90; C16 0.22 -2.82 2.47; H17 0.66 -3.79 2.18; H18 0.18 -2.74 3.57; H19 -0.81 -2.78 2.09; I20 -1.52 -0.01 3.96; Al(s) 1.34 1.69 -0.12; Cu(s) -0.68 0.04 -0.38; Al(s) 0.98 -1.76 -0.09"}, "run_times": ["a search for a fragment's poses with the learned potential PET-MAD (92 atoms): 753 s on 16 vCPUs (AMD EPYC).", "relaxations with a learned potential, and not DFT (92 atoms): 39 s on one shared H100.", "rev-vdW-DF2 relaxation of a slab, 6 runs (72 to 92 atoms): 53 to 301 s each on 16 vCPUs (AMD EPYC, Intel Xeon).", "rev-vdW-DF2 single point on a slab, with a search for lower electronic states, 4 runs (72 to 92 atoms): 18 to 1,032 s each on 16 vCPUs (AMD EPYC, Intel Xeon).", "r²SCAN+rVV10 single point on a slab, with a search for lower electronic states, 2 runs (72 to 92 atoms): 152 to 158 s each on 16 vCPUs (Intel Xeon).", "optB88-vdW single point on a slab, with a search for lower electronic states, 2 runs (72 to 92 atoms): 28 to 57 s each on 16 vCPUs (AMD EPYC).", "RPBE single point on a slab, with a search for lower electronic states, 2 runs (72 to 92 atoms): 21 to 34 s each on 16 vCPUs (AMD EPYC).", "rev-vdW-DF2 force constants of an adsorbate by finite differences in the DFT code, 4 runs (92 atoms): 402 to 1,250 s each on 16 vCPUs (AMD EPYC, Intel Xeon)."]}